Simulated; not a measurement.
{"material": "amorphous Si₆₈H₂₃N₉ at 2.137 g/cm³", "family": "covalent amorphous films", "design": {"base": "Si", "second": "H", "second_percent": 23, "third": "N", "third_percent": 9, "fourth": null, "fourth_percent": 0, "packing": 93}, "nominal_atomic_percent": {"H": 23.0, "N": 9.0, "Si": 68.0}, "method": "One cell of this glass, which learned potentials quenched from the melt and DFT then relaxed. One cell's values scatter about the glass's. Springs hindered gas molecules from forming while it was hot, and where there is Si they also hinder any O from bonding to C or H. The density is an input. So fast a quench leaves far more dangling bonds than a real film has, and the composition may really crystallise or unmix. VASP then calculated the cells in r²SCAN+rVV10 at one k-point, without spin. A cell counts as relaxed if no force is over 0.15 eV/Å. A learned potential proposes how the ions follow a strain or a field, and directions in which it slides are pinned. That can leave one cell's modulus a fifth too high. The moduli are Voigt's averages, an upper bound. Neighbours are counted within 0.4 Å of the sum of their covalent radii but not across four-membered rings, and their means are over the atoms other than hydrogen. The mean bond length averages each kind of bond's median, and leaves out bonds to hydrogen. The formation energy is from the elements' crystals and molecules, whose runs had their own cutoff and k-meshes, with no correction. The electrons' responses are plain r²SCAN's. The spectrum is of independent electrons on a finer mesh, with the empty bands raised by HSE06's shift. The index is at 633 nm, from ε∞ in a finite field, with that spectrum's dispersion. A defect's absorption can pull a cell's index below √ε∞.", "check_against_measurements": {"summary": "Against measurements on deposited films, at their measured densities, this method's mean error, and its root-mean-square error in a change, were: Young's modulus 15% high and 31% (9 cases, and 4 with no value); index 31% high and 76% (10 cases, and 7 with no value); dielectric constant κ 4% low and 23% (13 cases, and 1 with no value). Over amorphous materials of all sorts, they were 1% high and 2% for 50 bond lengths, and 1% high and 13% for 53 coordination numbers. The index did no better than predicting no change. No formation energy or thermal conductivity was compared.", "properties": {"Young's modulus": {"bar": "missed, with an error in a change of 31%, against a bar of 22% and 143% for predicting no change", "least_change_taken_as_resolved": "37%"}, "dielectric constant κ": {"bar": "missed, with an error in a change of 23%, against a bar of 15% and 40% for predicting no change", "least_change_taken_as_resolved": "27%"}, "mean bond length": {"bar": "missed, with an error in a change of 2.7% among films, against a bar of 2% and 22% for predicting no change", "least_change_taken_as_resolved": "4%"}, "mean coordination number": {"bar": "missed, with an error in a change of 13% (15% among films), against a bar of 10% and 69% for predicting no change", "least_change_taken_as_resolved": "17%"}}, "failed": {"refractive index": "an error in a change of 76%, against a bar of 3.5% and 18% for predicting no change"}}, "atoms_in_the_cell": {"H": 28, "N": 10, "Si": 81}, "density_g_per_cm3": 2.137, "youngs_modulus_gpa": 84.79, "mean_coordination": 3.868, "mean_bond_length_angstrom": 2.239, "formation_energy_ev_per_atom": 0.061, "pressure_gpa": 1.239, "bulk_modulus_gpa": 58.736, "shear_modulus_gpa": 33.663, "failures": [], "structure_from_the_learned_potential": {"cubic_cell_side_angstrom": 12.382, "positions_angstrom": {"H": [[1.172, 1.845, 2.029], [8.782, 7.655, 8.563], [3.721, 5.391, 5.562], [0.608, 8.95, 8.996], [0.053, 10.293, 2.836], [6.799, 8.906, 4.444], [4.652, 4.447, 0.402], [2.823, 5.552, 3.33], [0.02, 7.555, 12.115], [9.928, 8.962, 0.043], [5.672, 4.843, 10.014], [2.315, 9.001, 2.636], [11.281, 10.979, 5.014], [9.464, 6.805, 10.51], [1.272, 4.577, 11.396], [1.805, 6.76, 2.086], [0.846, 4.616, 1.494], [12.145, 6.588, 9.463], [11.704, 5.537, 12.227], [0.787, 2.483, 4.236], [3.665, 5.964, 9.439], [2.559, 9.248, 6.7], [11.217, 8.752, 2.067], [1.312, 3.841, 6.237], [3.111, 4.868, 7.459], [3.796, 7.217, 7.545], [2.632, 8.607, 9.126], [3.876, 3.579, 11.166]], "N": [[1.373, 12.324, 3.73], [10.707, 5.311, 7.717], [6.231, 8.27, 3.871], [2.788, 6.1, 9.939], [3.334, 3.402, 10.321], [11.103, 8.072, 7.537], [11.058, 0.106, 2.915], [0.919, 6.308, 7.104], [0.937, 11.861, 0.997], [1.118, 4.018, 8.838]], "Si": [[9.406, 3.248, 3.358], [11.308, 11.978, 10.912], [12.243, 0.933, 7.578], [4.139, 1.808, 0.701], [2.012, 0.489, 6.801], [10.337, 3.82, 8.542], [5.009, 11.185, 8.57], [11.193, 3.454, 4.831], [1.154, 7.013, 5.488], [2.091, 11.371, 5.006], [7.887, 10.661, 10.451], [4.713, 10.869, 1.993], [4.799, 7.526, 1.033], [1.24, 9.377, 5.983], [2.49, 7.971, 1.573], [3.082, 0.066, 8.832], [10.409, 12.088, 4.513], [6.096, 0.344, 7.282], [2.727, 7.791, 10.36], [5.099, 2.426, 7.296], [8.759, 6.784, 2.037], [9.07, 12.173, 11.678], [5.768, 1.45, 3.745], [2.423, 11.562, 10.87], [2.083, 4.552, 10.171], [0.002, 1.678, 11.246], [11.758, 5.791, 4.485], [3.243, 6.318, 4.517], [6.969, 5.17, 9.353], [9.837, 8.765, 1.516], [5.559, 5.343, 1.18], [0.584, 10.772, 12.011], [6.14, 11.971, 5.064], [8.724, 3.436, 12.354], [3.768, 2.711, 3.622], [8.962, 2.594, 7.098], [1.194, 8.472, 12.057], [8.944, 11.345, 8.446], [8.262, 11.005, 4.626], [6.654, 5.732, 7.121], [12.333, 2.733, 9.114], [5.841, 0.492, 1.666], [3.393, 2.147, 5.824], [1.727, 1.631, 3.417], [4.601, 8.266, 4.74], [7.995, 6.701, 10.728], [7.72, 5.564, 0.359], [1.645, 4.749, 7.369], [11.821, 4.641, 1.018], [6.902, 3.57, 6.341], [11.835, 6.571, 8.018], [8.386, 6.542, 5.852], [8.195, 0.01, 1.419], [12.175, 9.425, 7.852], [10.708, 1.515, 5.969], [9.384, 8.093, 7.276], [7.219, 6.7, 3.811], [5.639, 4.957, 3.455], [11.257, 11.445, 8.624], [7.14, 3.296, 4.048], [10.166, 5.142, 6.053], [6.206, 9.213, 8.001], [10.049, 1.318, 2.128], [7.973, 1.029, 8.473], [5.787, 11.635, 10.712], [4.164, 2.155, 9.433], [8.68, 3.825, 10.092], [6.83, 8.611, 10.224], [5.554, 1.514, 11.162], [10.9, 2.632, 0.377], [10.379, 5.308, 2.68], [1.88, 0.745, 0.108], [6.192, 9.069, 2.179], [7.859, 1.69, 10.813], [4.201, 10.568, 12.033], [0.237, 11.731, 2.569], [4.755, 8.438, 11.314], [5.108, 7.5, 6.914], [8.161, 9.965, 6.78], [4.233, 10.626, 4.329], [8.264, 10.234, 2.367]]}}, "structure_relaxed_by_dft": {"cubic_cell_side_angstrom": 12.382, "positions_angstrom": {"H": [[0.974, 1.828, 2.09], [8.789, 7.726, 8.6], [3.691, 5.382, 5.639], [0.662, 9.029, 8.974], [12.378, 10.246, 2.794], [6.785, 8.953, 4.48], [4.644, 4.447, 0.441], [2.768, 5.381, 3.385], [0.087, 7.461, 12.137], [9.982, 9.009, 0.036], [5.631, 4.894, 10.042], [2.434, 9.191, 2.529], [11.263, 10.948, 4.997], [9.501, 6.696, 10.449], [1.289, 4.601, 11.406], [1.904, 6.898, 2.275], [0.868, 4.704, 1.379], [12.207, 6.615, 9.463], [11.641, 5.514, 12.107], [0.784, 2.394, 4.356], [3.674, 5.931, 9.391], [2.568, 9.239, 6.716], [11.197, 8.713, 2.107], [1.367, 3.84, 6.232], [3.134, 4.86, 7.496], [3.755, 7.241, 7.576], [2.634, 8.623, 9.137], [3.753, 3.41, 11.234]], "N": [[1.344, 12.265, 3.703], [10.73, 5.336, 7.717], [6.245, 8.297, 3.894], [2.803, 6.084, 9.902], [3.324, 3.373, 10.302], [11.125, 8.098, 7.563], [11.041, 0.092, 2.878], [0.939, 6.315, 7.082], [0.946, 11.805, 0.97], [1.113, 4.027, 8.836]], "Si": [[9.376, 3.254, 3.27], [11.317, 11.948, 10.927], [12.232, 0.935, 7.574], [4.08, 1.898, 0.716], [1.995, 0.469, 6.79], [10.35, 3.835, 8.514], [5.044, 11.165, 8.553], [11.08, 3.494, 4.837], [1.175, 7.011, 5.451], [2.079, 11.347, 4.984], [7.882, 10.633, 10.466], [4.729, 10.885, 2.011], [4.853, 7.537, 1.018], [1.253, 9.374, 5.978], [2.559, 8.042, 1.588], [3.099, 0.03, 8.79], [10.414, 12.076, 4.488], [6.152, 0.411, 7.375], [2.764, 7.765, 10.344], [5.081, 2.463, 7.279], [8.748, 6.766, 2.003], [9.084, 12.067, 11.754], [5.733, 1.497, 3.771], [2.436, 11.525, 10.832], [2.093, 4.545, 10.174], [0.046, 1.643, 11.233], [11.74, 5.796, 4.473], [3.273, 6.234, 4.495], [6.924, 5.165, 9.341], [9.841, 8.748, 1.499], [5.558, 5.352, 1.202], [0.603, 10.709, 11.981], [6.155, 12.045, 5.102], [8.77, 3.422, 12.24], [3.688, 2.686, 3.587], [8.994, 2.648, 7.063], [1.234, 8.411, 12.059], [8.91, 11.454, 8.497], [8.246, 11.031, 4.63], [6.629, 5.752, 7.109], [12.342, 2.733, 9.111], [5.793, 0.529, 1.686], [3.39, 2.117, 5.781], [1.644, 1.59, 3.423], [4.579, 8.246, 4.715], [8.032, 6.663, 10.707], [7.708, 5.524, 0.332], [1.666, 4.76, 7.368], [11.825, 4.678, 0.942], [6.902, 3.596, 6.312], [11.872, 6.589, 8.021], [8.375, 6.632, 5.894], [8.151, 0.017, 1.464], [12.19, 9.468, 7.835], [10.708, 1.51, 5.941], [9.41, 8.162, 7.321], [7.268, 6.727, 3.818], [5.663, 5.05, 3.5], [11.228, 11.46, 8.632], [7.13, 3.333, 4.015], [10.144, 5.225, 6.053], [6.207, 9.2, 7.944], [10.05, 1.319, 2.076], [8.023, 1.21, 8.62], [5.757, 11.56, 10.727], [4.163, 2.15, 9.4], [8.574, 3.671, 9.941], [6.866, 8.575, 10.162], [5.466, 1.418, 11.172], [10.952, 2.624, 0.342], [10.399, 5.302, 2.641], [1.928, 0.697, 0.105], [6.208, 9.09, 2.195], [7.776, 1.585, 11.102], [4.174, 10.512, 12.057], [0.216, 11.682, 2.53], [4.794, 8.414, 11.285], [5.055, 7.481, 6.895], [8.179, 10.041, 6.802], [4.246, 10.639, 4.356], [8.271, 10.234, 2.383]]}}, "run_times": ["melt and quenches on learned NEPs in LAMMPS, and an anneal on PET-MAD-S 1.6, 6 runs (118 to 119 atoms): 5,332 to 7,005 s each on 4 vCPUs (AMD EPYC).", "r²SCAN+rVV10 relaxation in VASP, 6 runs (118 to 119 atoms): 425 to 1,588 s each on 16 vCPUs (AMD EPYC).", "r²SCAN response to a field in VASP, 4 runs (118 to 119 atoms): 1,915 to 3,576 s each on 16 vCPUs (AMD EPYC).", "r²SCAN+rVV10 force constants in VASP, 4 runs (118 to 119 atoms): 1,001 to 1,792 s each on 16 vCPUs (AMD EPYC, Intel Xeon).", "r²SCAN+rVV10 elastic constants in VASP, 6 runs (118 to 119 atoms): 922 to 2,172 s each on 16 vCPUs (AMD EPYC, Intel Xeon).", "HSE06 levels in VASP, 4 runs (118 to 119 atoms): 107 to 342 s each on 16 vCPUs (AMD EPYC).", "r²SCAN optical spectrum in VASP, 4 runs (118 to 119 atoms): 1,081 to 1,395 s each on 16 vCPUs (AMD EPYC)."]}